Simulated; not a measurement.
{"formula": "Mg5MnSe6", "space_group": "C2/m", "property": "magnetic ordering temperature, exchange couplings and magnons", "method": {"name": "r²SCAN fit to collinear orders' energies, with a classical Monte Carlo", "program": "The DFT code and UppASD 6.0.2", "known_error": "On insulators in our tests, it came within a quarter of the measured ordering temperature for 8 of 17, and was mostly too high."}, "notes": ["These values belong to the calculated collinear order, which may well not be the real one, and another order would have others.", "The couplings are from the energies of collinear orders, with the relaxed crystal held. 10 runs were made, in cells of up to 24 atoms. The k-meshes have 18 to 24 points.", "The model leaves out anisotropy, which can hold a collinear order against a small gain.", "The Curie–Weiss temperature is much rougher than an ordering temperature, and can have the wrong sign where couplings compete.", "A coupling's neighbours are the number of such pairs that an atom of its first site has, on average.", "With the same couplings, quantum spins S would have mean-field and Curie–Weiss temperatures (S + 1)/S times as large as these classical ones.", "For Cr, Mn, Fe and Ni, r²SCAN's couplings are about 1.2 to 2.2 times too strong (judging by Alaei et al., arXiv:2504.15764). Classical spins order too low, which partly hides that in the temperature.", "The remaining notes are on the crystal's structure and ground state.", "r²SCAN can choose the wrong magnetic order, or give one to a crystal that really has none."], "caution": "Some of these results are doubtful; see the notes after them.", "structure": {"cell": {"a": 6.698, "b": 11.601, "c": 6.698, "beta": 109.46}, "sites": [["Mg", "2a", 0, 0, 0], ["Mg", "4g", 0, 0.3337, 0], ["Mg", "4h", 0, 0.1668, 0.5], ["Mn", "2d", 0, 0.5, 0.5], ["Se", "4i", 0.2504, 0, 0.7493], ["Se", "8j", 0.2495, 0.3336, 0.7495]], "relaxed_in": "r²SCAN", "starting_structure": "a calculated one from the Alexandria database"}, "values": {"neel_temperature_K": null, "mean_field_temperature_K": null, "curie_weiss_temperature_K": -39, "model_keeps_the_order": false, "magnon_bandwidth_meV": null, "mean_spins_with_what_they_induce_μB": {"Mn": 5.0}, "chief_couplings": [{"pair": "Mn–Mn", "distance_Å": 6.7, "neighbours": 6, "spins": "67% opposed", "J_meV": -0.76}, {"pair": "Mn–Mn", "distance_Å": 6.7, "neighbours": 2, "spins": "parallel", "J_meV": -0.52}, {"pair": "Mn–Mn", "distance_Å": 7.73, "neighbours": 2, "spins": "opposed", "J_meV": -1.57}, {"pair": "Mn–Mn", "distance_Å": 8.65, "neighbours": 4, "spins": "half opposed", "J_meV": -0.36}]}, "ground_state": {"method": "r²SCAN", "program": "dft", "energy_above_hull_meV_per_atom": 20, "magnetic_order": "antiferromagnetic"}, "notes_on_the_results": {"notes": ["They are fitted to E = −Σ J e·e over pairs of unit vectors, so a positive J favours parallel spins. There are 5 couplings, out to 8.6 Å, which take in those of longer bonds. They have as many terms as there are energies, so nothing tests the fit. One of the orders lies 0.33 meV per spin below the calculated order.", "All of one atom's couplings add up to: Mn +3.60 meV. In such a sum each counts as positive where it favours this order. In the model, parallel spins lie 6.9 meV per spin above this order, with the structure held.", "Cooled in UppASD, the model ends in a spiral or canted state, 0.34 meV per spin below this order. That gain is 15.7% of the cooled state's energy. In that state the Mn–Mn pairs at 6.70 Å that are parallel in this order have a mean cosine of −0.92, and the Mn–Mn pairs at 6.70 Å that are opposed in this order have a mean cosine of −0.07.", "In a classical Monte Carlo (UppASD) the cooled state orders at 6.8 K, against 17 K in mean field. Since that state isn't the collinear order that was calculated, neither of its temperatures is given as a value. In one direction the order has next to no stiffness, so the Monte Carlo's figure depends much on the shape of the sample that was simulated, and isn't given as a value.", "The remaining notes are on the crystal's structure and ground state.", "Without a U, the gap in r²SCAN of a compound with moments on an open d shell can be several times too narrow."]}, "run_times": {"this_property": ["r²SCAN single point, 8 runs (24 atoms, spin-polarised): from 9 s to 12 s (both of those: 24 k-points) on 16 vCPUs (AMD EPYC), summing to 86 s.", "r²SCAN single point, 2 runs (24 atoms, 18 k-points, spin-polarised): 29 to 31 s each on 4 vCPUs (AMD EPYC).", "UppASD, classical Heisenberg Monte Carlo temperature scan with the model's ground state (2 spins and 14 couplings per cell, supercells of some thousands of spins): 42 s on 16 vCPUs (AMD EPYC).", "Together these used 38 vCPU-minutes."]}}